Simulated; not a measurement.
{"formula": "MgTeO3", "space_group": "Pnma", "property": "band gap under pressure", "method": {"name": "r²SCAN, from cells of slightly less and more volume with the shape and atoms relaxed, at 0 K", "program": "dft", "known_error": "In our tests of r²SCAN on nine mostly stiff crystals without moments, the gap's dE/d ln V was on average 1.0 eV from the measured one and its dE/dP 7 meV per GPa, though a soft crystal's error per GPa can be many times that."}, "notes": ["The slopes leave out spin–orbit coupling, which can change them.", "The remaining notes are on the crystal's structure and ground state.", "The gap in r²SCAN is typically 20 to 30% too narrow, by our tests."], "structure": {"cell": {"a": 5.892, "b": 7.998, "c": 5.805}, "sites": [["Mg", "4a", 0, 0, 0], ["Te", "4c", 0.1266, 0.25, 0.4505], ["O", "4c", 0.4234, 0.25, 0.5778], ["O", "8d", 0.2165, 0.0653, 0.2685]], "relaxed_in": "r²SCAN", "starting_structure": "a calculated one from the Alexandria database"}, "values": {"gap_slope_with_pressure_meV_per_GPa": -38.6, "gap_slope_with_log_volume_eV": 2.08, "least_direct_gap_slope_with_log_volume_eV": 1.87, "hydrostatic_bulk_modulus_GPa": 53.8}, "ground_state": {"method": "r²SCAN", "program": "dft", "energy_above_hull_meV_per_atom": 64, "band_gap_eV": 3.84, "band_gap_with_spin_orbit_eV": 3.81, "magnetic_order": "none"}, "notes_on_the_results": {"notes": ["With 2% less and more volume (steps of 0.02 in ln V), and the shape and atoms relaxed, the pressure changes by +1.13 and −1.02 GPa, which is a bulk modulus of 53.8 GPa. Each 1% of volume changes a by 0.60%, b by 0.20% and c by 0.20%.", "The r²SCAN gap changes by −41 meV when squeezed and by +42 meV when stretched, so dE/d ln V is 2.08 eV and dE/dP is −38.6 meV per GPa.", "The least direct gap changes by −37 meV when squeezed and by +38 meV when stretched, so its dE/d ln V is 1.87 eV and its dE/dP is −34.8 meV per GPa."]}, "run_times": {"this_property": ["r²SCAN relaxation in a fixed cell, 6 runs (20 atoms, 150 k-points): from 6 s (1 step) to 25 s (3 steps) on 16 vCPUs, summing to 81 s.", "r²SCAN single point with band energies, 3 runs (20 atoms, 36 k-points, bands at 49 k-points): 6 to 13 s each on 16 vCPUs, summing to 25 s.", "Together these used 28 vCPU-minutes."]}}